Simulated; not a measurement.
{"property": "the formation energy and dipole of a step, from a vicinal face", "crystal": "fcc Ir", "terrace": "(110)", "step": "the step along [1-10]", "vicinal_face": "(3 3 -1)", "PBEsol_sizes_ang": {"terraces' width": 5.75, "step's period": 2.71, "step's height": 1.36}, "series": ["The step along [1-10] on Ir(110), by the terraces' width", "The step along [1-10] between (110) terraces, on the (3 3 -1) faces of fcc crystals, by the crystal"], "method": "Plane-wave PAW DFT in VASP 6.6.1, in r²SCAN+rVV10, PBEsol, RPBE and LDA, with the dataset Ir (made for PBE), a cutoff of 400 eV and 0.3 eV of first-order Methfessel–Paxton smearing, from which the energies are extrapolated to none. In rVV10, b is 11.95. PBEsol relaxed the atoms, keeping their symmetry, until no force passed 0.005 eV/Å, with rough real-space projectors and 48 k-points in the whole zone. Each method's energy is a single point on that structure, stretched to the method's own bulk lattice, on 240 k-points in PBEsol and as dense a mesh in the others. Each slab's energy includes a small correction for the truncation of its Ewald sum. The runs have no spin. There is no spin–orbit, zero-point or thermal term. No reconstruction was tried, though some real faces and edges have one.", "definitions": "A vicinal face is a regular staircase of terraces and steps, each one layer high. The step's energy is the face's energy less that of its terraces, for each period or length of step, so it includes the steps' interaction at this spacing. The terraces' part is read from a straight line through the energies of relaxed flat slabs of 10 to 24 layers, whose single points have 1050 k-points, at as many Ir atoms for the area projected on the terrace. That fit, and the mean that gives the terrace's work function, weight the thicker slabs more. The dipole is the fall in the work function from the flat terrace's, times the face's area for each period of step and the vacuum's permittivity, and is positive with its positive end outward. Each slab was cut from the bulk crystal with a centre of inversion, so that its two faces are alike, and no atom is held. Lengths are in Å, and atoms are listed from the outermost in. Neighbours are those within 3.25 Å as cut. An atom's move and the mean change in its distances to them are from the slab as cut. Its d centre is the mean energy of its filled d states, relative to the Fermi level.", "known_errors": "This method missed our check against 13 measured step energies, some of which are free energies at high temperature. r²SCAN+rVV10's median error was 17% (PBEsol 11%, LDA 14%, RPBE 41%), within our mark of 20%, but only 61% of clearly different pairs came in the right order, where we asked for 80%. Its eight values on Cu, Ag, Pt and Pb were all within 20%, and two on TiN(100) within 31%. On Nb(110) it was five times the measured value, whose surface probably held oxygen. Its dipoles were 28% under the measured one on Cu(111), and 76% under on Pt(111). In PBEsol tests, steps' energies on Cu(111), Cu(100), Ru(0001), Mo(110) and Ir(111) stayed within ±1.5% in slabs 16 to 24 Å thick. Al's were up to 17% higher at 18 Å than at 24 Å with a denser k-mesh and wider smearing, and their dipoles were up to 3.5 times as large, or of the other sign. From 24 to 36 Å, four of Al's then stayed within ±3%, though their dipoles still moved by 10 to 28%. One on Ir(110) varied by ±9% from 18 to 30 Å, one on Pb(100) by ±10% from 18 to 24 Å, and one on Pb(111) by ±13% from 18 to 36 Å. On wide terraces of Cu and Ag, a k-mesh 1.7 times as dense each way moved them by 1 to 3%. Relaxing in each method moved those on Cu, Ru, Mo and TiN(100) by at most 0.5%. None of 13 steps found a lower structure when shaken in a cell twice as long.", "step_energy_meV_per_period": {"r²SCAN+rVV10": -79, "PBEsol": -87, "RPBE": -93, "LDA": -86}, "step_energy_meV_per_ang": {"r²SCAN+rVV10": -29.1, "PBEsol": -32.0, "RPBE": -33.7, "LDA": -32.0}, "changes_in_PBEsol's_energy_per_period_in_numerical_checks": {"a slab about 18 Å thick in place of 24": "-11 meV (12%)", "a k-mesh about 1.25 times as coarse each way": "-4 meV (5%)", "the two flat slabs of the nearest thicknesses in place of the line through all": "-5 meV (6%)"}, "trial_with_spin": "In r²SCAN+rVV10, on the relaxation's k-mesh and begun with 1 μB on each transition-metal atom, the thinner slab kept no moment over 0.05 μB.", "vicinal_face's_surface_energy_J_per_m2": {"r²SCAN+rVV10": 3.357, "PBEsol": 3.166, "RPBE": 2.459, "LDA": 3.321}, "vicinal_face's_work_function_eV": {"r²SCAN+rVV10": 5.16, "PBEsol": 5.19, "RPBE": 4.93, "LDA": 5.43}, "change_in_PBEsol's_dipole_on_the_thinner_slab": "+0.012 debye (18%)", "in_PBEsol": {"missing_neighbours_per_period_beyond_the_terraces'": 0.0, "estimate_from_the_terrace's_energy_and_square_roots_of_neighbour_counts_meV_per_period": -42, "fall_in_the_step's_energy_by_relaxation_meV_per_period": -8, "slab": {"face": "(3 3 -1)", "atoms": {"Ir": 27}, "thickness_in_the_terrace's_layers": 18.0, "cell_ang": [[2.712, 0.0, 0.0], [1.356, 5.911, 0.0], [0.0, 0.0, 34.9]], "upper_face's_atoms_that_lack_neighbours": ["Ir at 2.71 1.30 28.73; 7 neighbours; moved by +0.00 +0.06 -0.16; bonds -2.4%; d centre -2.92 eV", "Ir at 1.36 3.40 27.93; 9 neighbours; moved by +0.00 -0.03 -0.07; bonds -1.6%; d centre -3.37 eV", "Ir at 2.71 5.56 27.19; 11 neighbours; moved by +0.00 -0.04 +0.06; bonds +0.0%; d centre -3.60 eV"]}}, "terrace's_surface_energy_J_per_m2": {"r²SCAN+rVV10": 3.53, "PBEsol": 3.342, "RPBE": 2.619, "LDA": 3.501}, "terrace's_work_function_eV": {"r²SCAN+rVV10": 5.01, "PBEsol": 5.04, "RPBE": 4.78, "LDA": 5.28}, "bulk_lattices_ang": {"r²SCAN+rVV10": {"a": 3.848}, "PBEsol": {"a": 3.835}, "RPBE": {"a": 3.888}, "LDA": {"a": 3.826}}, "doubts": ["Some of these results are doubtful; see the notes after them."], "notes_on_the_results": {"doubts": ["A numerical check moves PBEsol's -87 meV by 11 meV, so the values may be off by about as much.", "The energy is negative in r²SCAN+rVV10, PBEsol, RPBE and LDA, by which the unreconstructed terrace may be unstable against forming steps."]}, "run_times": ["r²SCAN+rVV10 fit of a bulk lattice, in VASP (1 atoms): 113 s on 16 vCPUs (AMD EPYC).", "PBEsol fit of a bulk lattice, in VASP (1 atoms): 34 s on 16 vCPUs (AMD EPYC).", "RPBE fit of a bulk lattice, in VASP (1 atoms): 33 s on 16 vCPUs (AMD EPYC).", "LDA fit of a bulk lattice, in VASP (1 atoms): 56 s on 16 vCPUs (AMD EPYC).", "PBEsol relaxation of a slab, in VASP, 17 runs (10 to 27 atoms): 232 to 4,107 s each on 16 vCPUs (AMD EPYC, Intel Xeon).", "r²SCAN+rVV10 single point of a slab, in VASP, 21 runs (10 to 27 atoms): 405 to 14,156 s each on 16 vCPUs (AMD EPYC, Intel Xeon).", "PBEsol single point of a slab, in VASP, 21 runs (10 to 27 atoms): 356 to 4,240 s each on 16 vCPUs (AMD EPYC, Intel Xeon).", "RPBE single point of a slab, in VASP, 18 runs (10 to 27 atoms): 398 to 4,263 s each on 16 vCPUs (AMD EPYC, Intel Xeon).", "LDA single point of a slab, in VASP, 19 runs (10 to 27 atoms): 371 to 4,477 s each on 16 vCPUs (AMD EPYC, Intel Xeon)."]}